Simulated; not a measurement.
{"formula": "Ce3PrNd2N6", "space_group": "C2/m", "property": "relaxed structure and formation energy", "method": {"name": "r²SCAN", "program": "our DFT code", "known_error": "On compounds of trivalent lanthanides with 4f in the core in our tests, it missed measured volumes by 1.5% and five formation enthalpies by 0.1 eV per atom on average. Its competing phases and elements may have used any of our builds. Put on one zero, their energies agreed within 0.13 meV per atom in nine of ten, but about one magnetic run in fifty ended in another state."}, "notes": ["A learned potential took the relaxation's first steps, and DFT finished it. No distortion of lower symmetry was looked for, except any that an order of spins or orbitals brings, so the crystal may be unstable against one.", "The hull is built from a list of measured and predicted phases of these elements, in the same method. Most of those were relaxed by a learned potential and then loosely by DFT, which in a few left the potential's cell as it was.", "The states at the Fermi level are averaged over about 0.1 eV.", "A label such as Ce1 counts that element's sites, in the structure's order.", "Our list of phases has no other structure of this formula, so none was compared.", "Pr and Nd are calculated as trivalent, with their 4f electrons held in the core, so those moments and levels are left out. Their PAW files are pslibrary's, regenerated with an added f projector that was set by agreement with VASP.", "Holding 4f in the core leaves false steps in formation energy from one lanthanide to the next. The energy above the hull mostly cancels these steps. r²SCAN leaves the 4f electron of trivalent Ce at the Fermi level, which can make an insulator a metal. A partly filled 4f shell has several states in r²SCAN, and a calculation can end in one that is up to 0.1 eV per atom above the lowest. A frozen 4f shell overstates the lanthanides' contraction.", "r²SCAN can give a metal moments that are too large, or that the real one lacks, and can choose the wrong order.", "The moment on Ce is the spin alone, without the orbital moment, which opposes the spin and is usually larger."], "structure": {"cell": {"a": 6.259, "b": 10.84, "c": 6.266, "beta": 109.43}, "sites": [["Ce", "2a", 0, 0, 0], ["Ce", "4g", 0, 0.3331, 0], ["Pr", "2d", 0, 0.5, 0.5], ["Nd", "4h", 0, 0.1666, 0.5], ["N", "4i", 0.2518, 0, 0.7631], ["N", "8j", 0.2443, 0.1679, 0.2366]], "relaxed_in": "r²SCAN", "before_relaxation": {"source": "a calculated one from the Alexandria database", "space_group": "C2/m", "cell": {"a": 6.253, "b": 10.828, "c": 6.257, "beta": 109.46}, "sites": [["Ce", "2a", 0, 0, 0], ["Ce", "4g", 0, 0.3332, 0], ["Pr", "2d", 0, 0.5, 0.5], ["Nd", "4h", 0, 0.1667, 0.5], ["N", "4i", 0.2537, 0, 0.7676], ["N", "8j", 0.2429, 0.1678, 0.2321]]}}, "values": {"formation_energy_eV_per_atom": -1.65, "energy_above_hull_meV_per_atom": 0, "band_gap_eV": 0.0, "states_at_fermi_level_per_eV_per_atom": 0.52, "unenhanced_sommerfeld_coefficient_mJ_per_K2_per_mol_of_atoms": 1.22, "density_g_per_cm3": 7.74, "volume_Å3_per_atom": 16.7, "magnetic_order_without_the_4f_moments_of_Pr_and_Nd": "antiferromagnetic", "kind_of_order_is_decided_in_this_method": true, "net_moment_without_the_4f_moments_of_Pr_and_Nd_μB_per_formula_unit": 0.0, "dimensions_of_bonding": 3, "is_polar": false, "nearest_neighbours_Å": {"Ce–N": 2.5, "Nd–N": 2.6, "Pr–N": 2.61}, "neighbours": {"Ce1": "6 N (2 at 2.50 and 4 at 2.52 Å), 6 Ce at 3.61 Å, 4 Nd at 3.62 Å and 2 Pr at 3.62 Å [CeN₆ octahedron]", "Ce2": "6 N (2 at 2.50 and 4 at 2.52 Å), 6 Ce (5 at 3.61 and 1 at 3.62 Å), 4 Nd at 3.62 Å and 2 Pr at 3.62 Å [CeN₆ octahedron]", "Pr": "6 N (2 at 2.61 and 4 at 2.62 Å), 6 Nd at 3.61 Å and 6 Ce at 3.62 Å [PrN₆ octahedron]", "Nd": "6 N at 2.60 Å, 3 Nd at 3.61 Å, 3 Pr at 3.61 Å and 6 Ce at 3.62 Å [NdN₆ octahedron]", "N1": "3 Ce (1 at 2.50 and 2 at 2.52 Å), 2 Nd at 2.60 Å and 1 Pr at 2.61 Å", "N2": "3 Ce (1 at 2.50 and 2 at 2.52 Å), 2 Nd at 2.60 Å and 1 Pr at 2.62 Å"}, "lowest_mixture_of_other_formulas": [{"formula": "CeNdN2", "space_group": "R-3m", "share_of_atoms": 0.667, "formation_energy_eV_per_atom": -1.664, "structure_is_from": "the Materials Project"}, {"formula": "CePrN2", "space_group": "R-3m", "share_of_atoms": 0.333, "formation_energy_eV_per_atom": -1.621, "structure_is_by_analogy": true}], "energy_above_that_mixture_meV_per_atom": -1}, "notes_on_the_results": {"notes": ["Through its 6 N, each Ce shares edges with 6 Ce, 2 Pr and 4 Nd, and corners with 2 Pr and 4 Nd. Through its 6 N, Pr shares edges with 6 Ce and 6 Nd, and corners with 6 Ce. Through its 6 N, Nd shares edges with 6 Ce, 3 Pr and 3 Nd, and corners with 6 Ce.", "The formation energy is relative to fcc Ce, double hcp Pr, double hcp Nd and N₂ molecules."]}, "run_times": {"relaxation_and_ground_state": ["The learned potential PET-OMat, first guess at the structure, which DFT may not use (12 atoms): 8 s on 4 vCPUs (AMD EPYC).", "Our DFT code, r²SCAN single point, 2 runs (12 atoms): 20 s (60 k-points, spin-polarised) and 21 s (192 k-points, light settings) on 4 vCPUs (Intel Xeon).", "Our DFT code, r²SCAN single point, 20 runs (spin-polarised): from 16 s (12 atoms, 192 k-points, light settings) to 4.9 min (24 atoms, 256 k-points) on 16 vCPUs, summing to 16 min.", "Our DFT code, r²SCAN relaxation (12 atoms, 6×6×6 k-mesh, spin-polarised, 6 steps): 31 s on 16 vCPUs (Intel Xeon).", "Our DFT code, r²SCAN single point with band energies (24 atoms, 256 k-points, bands at 180 k-points, spin-polarised): 4.5 min on 16 vCPUs (Intel Xeon).", "Together these used 5.6 vCPU-hours."]}}